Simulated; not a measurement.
{"formula": "CaYGa3O7", "space_group": "Cmm2", "property": "phonon spectrum", "method": {"name": "harmonic phonons by finite displacements in r²SCAN", "program": "Our DFT code for the forces and phonopy 4.13 for the interpolation, with our own scripts for the force constants and sums", "known_error": "In our tests of r²SCAN, 11 of 136 crystals with a measured structure had an imaginary mode, and in 7 crystals whose lowest mode was at 20i to 73i cm⁻¹, VASP's lay within 9 cm⁻¹ of it."}, "notes": ["The force constants are from frozen waves at 6 distinct wavevectors, on a superlattice that is at least 10 Å across.", "The LO–TO splitting is from Born charges and ε∞ found by perturbation theory in our DFT code with r²SCAN.", "The optical frequencies at Γ are without the shift of the longitudinal modes.", "The zone's boundary is listed only where a wave doubles the cell.", "The dispersion's lines are in the reciprocal axes of the conventional cell, and run from Γ up to the wave that doubles the primitive cell. A point with * is interpolated, which is least sure for the lowest branches, and can make a real mode imaginary. At ζ = 0 the longitudinal modes have their shift for that direction. A mode with * that lies below the lowest calculated one may be the interpolation's own error.", "A negative frequency is an imaginary one.", "Wavevectors q are in the reciprocal axes of the conventional cell.", "The remaining notes are on the crystal's structure and ground state.", "The gap in r²SCAN is typically 20 to 30% too narrow, by our tests."], "caution": "Some of these results are doubtful; see the notes after them.", "structure": {"cell": {"a": 11.045, "b": 11.114, "c": 5.171}, "sites": [["Ca", "4e", 0, 0.1597, 0], ["Y", "4d", 0.34, 0, 0.0342], ["Ga", "4c", 0.25, 0.25, 0.5185], ["Ga", "4d", 0.1468, 0, 0.4797], ["Ga", "4e", 0, 0.3559, 0.5549], ["O", "2a", 0, 0, 0.3177], ["O", "2b", 0, 0.5, 0.7343], ["O", "4d", 0.1522, 0, 0.8262], ["O", "4e", 0, 0.3708, 0.2077], ["O", "8f", 0.1248, 0.2853, 0.734], ["O", "8f", 0.2253, 0.1222, 0.3011]], "relaxed_in": "r²SCAN", "starting_structure": "a calculated one from the Materials Project"}, "values": {"has_imaginary_modes": true, "most_imaginary_frequency_cm-1": -76, "most_imaginary_at": "q = (1/2, 1/2, 0)", "highest_frequency_cm-1": 819, "optical_frequencies_at_gamma_cm-1": [-72, 25, 35, 78, 100, 107, 108, 127, 129, 131, 144, 147, 150, 156, 160, 162, 167, 178, 181, 195, 204, 210, 220, 221, 224, 226, 232, 236, 237, 246, 247, 252, 259, 267, 268, 282, 304, 309, 314, 314, 326, 345, 393, 419, 426, 498, 507, 524, 531, 533, 540, 548, 553, 560, 572, 638, 658, 671, 672, 677, 684, 690, 690, 707, 761, 763, 790, 797, 807], "highest_longitudinal_frequency_at_gamma_cm-1": 819, "frequencies_at_zone_boundary_cm-1": {"q = (1/2, 1/2, 0)": [-76, -52, 54, 63, 68, 71, 98, 102, 113, 116, 122, 132, 135, 136, 139, 149, 153, 156, 167, 168, 175, 175, 182, 195, 196, 208, 220, 222, 230, 230, 231, 239, 244, 250, 255, 265, 274, 288, 294, 308, 317, 322, 336, 340, 397, 399, 403, 439, 500, 506, 527, 528, 537, 539, 555, 556, 564, 569, 658, 660, 670, 672, 681, 682, 689, 710, 749, 754, 767, 784, 801, 813], "q = (1, 0, 1/2)": [-70, -52, -10, 35, 92, 103, 106, 112, 113, 113, 119, 122, 136, 141, 149, 150, 151, 152, 156, 161, 166, 171, 178, 178, 184, 188, 202, 210, 212, 224, 238, 238, 243, 250, 257, 271, 272, 284, 288, 308, 326, 329, 339, 344, 355, 359, 370, 381, 512, 517, 524, 528, 535, 536, 577, 578, 588, 588, 638, 668, 673, 688, 692, 692, 699, 718, 739, 756, 761, 762, 797, 797], "q = (1/2, 1/2, 1/2)": [-57, 35, 58, 66, 81, 96, 100, 102, 109, 112, 114, 118, 128, 135, 139, 140, 143, 145, 160, 165, 167, 175, 180, 188, 193, 194, 200, 212, 217, 224, 231, 240, 248, 249, 260, 268, 281, 291, 297, 303, 312, 320, 339, 342, 343, 354, 378, 389, 513, 518, 523, 528, 543, 544, 559, 560, 593, 596, 657, 661, 667, 680, 681, 702, 704, 710, 740, 748, 763, 777, 794, 798], "q = (1, 0, 0)": [-42, -28, 33, 47, 82, 85, 93, 94, 109, 109, 110, 111, 116, 118, 140, 153, 157, 162, 166, 172, 177, 187, 187, 193, 197, 199, 208, 214, 218, 223, 237, 241, 247, 256, 266, 268, 274, 277, 285, 308, 319, 336, 340, 347, 390, 396, 399, 442, 500, 508, 522, 531, 536, 541, 559, 560, 560, 571, 639, 658, 673, 674, 680, 686, 690, 716, 749, 754, 773, 779, 803, 808], "q = (0, 0, 1/2)": [7, 29, 68, 71, 78, 81, 98, 108, 110, 110, 112, 117, 118, 124, 125, 141, 144, 144, 157, 165, 171, 184, 187, 194, 195, 199, 212, 215, 220, 223, 228, 246, 254, 258, 261, 262, 278, 279, 283, 296, 305, 313, 320, 355, 356, 370, 372, 389, 509, 522, 524, 532, 538, 551, 558, 560, 576, 605, 639, 667, 672, 682, 685, 691, 707, 711, 724, 753, 776, 786, 789, 797]}, "dispersion_cm-1": {"(ζ, 0, 0)": {"ζ = 0": [-72, 0, 0, 0, 25, 35, 78, 100, 108, 114, 129, 131, 144, 144, 150, 152, 160, 161, 162, 167, 178, 181, 195, 204, 211, 220, 221, 224, 227, 232, 236, 237, 246, 247, 258, 267, 268, 280, 304, 309, 311, 314, 314, 345, 382, 393, 419, 456, 498, 507, 524, 531, 536, 540, 548, 560, 563, 572, 638, 658, 672, 676, 684, 690, 691, 705, 738, 761, 763, 790, 797, 819], "ζ = 1/4*": [-73, 10, 18, 37, 43, 52, 81, 100, 108, 115, 127, 129, 136, 140, 142, 152, 157, 160, 170, 173, 177, 177, 196, 201, 208, 211, 220, 223, 224, 229, 237, 243, 249, 250, 257, 268, 268, 283, 295, 303, 315, 317, 325, 345, 384, 393, 416, 454, 498, 507, 524, 531, 537, 539, 550, 559, 563, 571, 638, 658, 672, 678, 683, 690, 690, 707, 740, 761, 762, 789, 798, 818], "ζ = 1/2*": [-69, 24, 34, 55, 55, 84, 97, 99, 106, 109, 118, 120, 122, 131, 137, 147, 152, 166, 169, 169, 177, 186, 188, 200, 204, 205, 214, 218, 221, 233, 233, 240, 252, 257, 259, 268, 271, 281, 285, 300, 318, 330, 334, 344, 389, 395, 408, 448, 499, 507, 524, 531, 537, 538, 554, 559, 564, 570, 639, 658, 672, 680, 680, 688, 689, 711, 743, 758, 765, 785, 800, 816], "ζ = 1": [-42, -28, 33, 47, 82, 85, 93, 94, 109, 109, 110, 111, 116, 118, 140, 153, 157, 162, 166, 172, 177, 187, 187, 193, 197, 199, 208, 214, 218, 223, 237, 241, 247, 256, 266, 268, 274, 277, 285, 308, 319, 336, 340, 347, 390, 396, 399, 442, 500, 508, 522, 531, 536, 541, 559, 560, 560, 571, 639, 658, 673, 674, 680, 686, 690, 716, 749, 754, 773, 779, 803, 808]}, "(0, ζ, 0)": {"ζ = 0": [-72, 0, 0, 0, 25, 35, 79, 105, 107, 114, 127, 129, 144, 147, 150, 153, 156, 161, 162, 168, 178, 181, 195, 205, 210, 220, 224, 226, 227, 236, 237, 239, 246, 248, 252, 259, 267, 282, 304, 308, 309, 314, 326, 345, 371, 407, 419, 426, 498, 507, 524, 531, 533, 540, 553, 558, 560, 572, 658, 661, 671, 672, 677, 690, 691, 707, 745, 761, 763, 790, 797, 807], "ζ = 1/2*": [-88, 30, 33, 56, 73, 75, 89, 99, 104, 112, 120, 126, 126, 127, 140, 155, 156, 162, 166, 168, 178, 180, 193, 201, 202, 207, 216, 217, 222, 229, 235, 243, 247, 255, 260, 260, 268, 279, 296, 306, 320, 330, 335, 338, 383, 403, 409, 432, 500, 507, 526, 528, 536, 541, 556, 556, 563, 571, 658, 659, 672, 673, 674, 681, 690, 713, 749, 756, 768, 784, 801, 807], "ζ = 1": [-42, -28, 33, 47, 82, 85, 93, 94, 109, 109, 110, 111, 116, 118, 140, 153, 157, 162, 166, 172, 177, 187, 187, 193, 197, 199, 208, 214, 218, 223, 237, 241, 247, 256, 266, 268, 274, 277, 285, 308, 319, 336, 340, 347, 390, 396, 399, 442, 500, 508, 522, 531, 536, 541, 559, 560, 560, 571, 639, 658, 673, 674, 680, 686, 690, 716, 749, 754, 773, 779, 803, 808]}, "(0, 0, ζ)": {"ζ = 0": [-72, 0, 0, 0, 25, 35, 78, 100, 107, 108, 127, 129, 131, 144, 147, 150, 156, 161, 167, 167, 178, 182, 204, 208, 210, 220, 221, 224, 226, 232, 237, 238, 247, 252, 259, 261, 268, 275, 282, 304, 314, 314, 326, 326, 345, 393, 420, 426, 498, 522, 524, 531, 533, 540, 548, 553, 560, 622, 638, 658, 671, 677, 684, 686, 690, 707, 740, 763, 772, 790, 797, 807], "ζ = 1/4*": [-58, 16, 28, 59, 69, 74, 93, 103, 111, 113, 116, 129, 132, 133, 136, 149, 150, 153, 157, 160, 164, 179, 193, 196, 198, 210, 214, 217, 220, 226, 237, 245, 254, 258, 266, 268, 277, 279, 289, 289, 313, 313, 314, 337, 347, 382, 396, 410, 505, 524, 525, 529, 536, 550, 552, 556, 567, 614, 639, 663, 672, 679, 684, 691, 695, 709, 734, 758, 774, 788, 793, 802], "ζ = 1/2": [7, 29, 68, 71, 78, 81, 98, 108, 110, 110, 112, 117, 118, 124, 125, 141, 144, 144, 157, 165, 171, 184, 187, 194, 195, 199, 212, 215, 220, 223, 228, 246, 254, 258, 261, 262, 278, 279, 283, 296, 305, 313, 320, 355, 356, 370, 372, 389, 509, 522, 524, 532, 538, 551, 558, 560, 576, 605, 639, 667, 672, 682, 685, 691, 707, 711, 724, 753, 776, 786, 789, 797]}}, "density_of_states": {"bin_width_cm-1": 50, "percent_of_modes": [2, 6, 13, 12, 11, 8, 7, 4, 1, 0, 8, 5, 1, 8, 3, 5, 1], "percent_imaginary": 2.2}, "mean_frequency_cm-1": null, "zero_point_energy_meV_per_atom": null, "vibrational_entropy_J_per_K_mol_atoms": null, "isochoric_heat_capacity_J_per_K_mol_atoms": null}, "ground_state": {"method": "r²SCAN", "program": "our DFT code", "energy_above_hull_meV_per_atom": 57, "magnetic_order": "none"}, "notes_on_the_results": {"notes": ["There are imaginary modes at 5 of the 6 wavevectors that were calculated. The lowest calculated mode is 76i cm⁻¹ at q = (1/2, 1/2, 0). It has 59% of its kinetic energy on O, 21% on Ca and 12% on Y. O moves furthest. So the crystal would distort at 0 K, unless zero-point motion prevents it. Heat can make such a structure stable, which harmonic phonons can't show.", "The sums over the modes don't count as values, since they need every mode to be real. With every imaginary mode, which is 2.2% of all, taken as a real one of the same size, the sums over the zone give a mean frequency of 350 cm⁻¹, a zero-point energy of 65.2 meV per atom, and at 298 K an entropy of 22.0 and a heat capacity of 19.1 J/(K·mol of atoms). The lowest gap in the spectrum runs from 456 to 498 cm⁻¹."]}, "run_times": {"this_property": ["Our DFT code, r²SCAN single point, 43 runs (24 atoms, 32 k-points): 19 to 51 s each on 4 vCPUs, summing to 25 min.", "Our DFT code, r²SCAN single point, 137 runs (48 atoms, 16 k-points): 7 to 32 s each on 16 vCPUs, summing to 27 min.", "Our DFT code, r²SCAN DFPT permittivity and Born charges with their ground state (24 atoms, 24 k-points, further k-points of its own for the field's response): 22 s on 16 vCPUs (Intel Xeon).", "phonopy, phonon spectrum and thermal properties from given force constants (24 atoms): 6 s on 4 vCPUs (AMD EPYC).", "phonopy, phonon density of states from given force constants (24 atoms): 2 s on 4 vCPUs (AMD EPYC).", "phonopy, phonon dispersion from given force constants (24 atoms): 2 s on 4 vCPUs (AMD EPYC).", "Together these used 8.9 vCPU-hours."]}}